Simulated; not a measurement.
{"title": "PHC(CH₃)₃* → PH₂* + CH₂C(CH₃)₂(g), at the two atoms of one dimer (Ge–PHC(CH₃)₃ and Ge–H) on otherwise H-covered Si(001)-2×1, with its top layer of Ge", "sort": "β-hydride elimination", "process": "epitaxy on Si from the vapour, or its doping, pretreatment or contamination", "equation": "PHC(CH₃)₃* → PH₂* + CH₂C(CH₃)₂(g)", "surface": "H-covered Si(001)-2×1, with its top layer of Ge: rows of dimers, eight to a cell. Each dangling bond bears H, except at the reacting site. The site is the two atoms of one dimer (Ge and Ge), of which the first bears PHC(CH₃)₃ and the second H. In the equation, * marks a group on the surface.", "series": [{"series": "β-hydride elimination, as the reaction changes (crystal: Si; face: (001)-2×1; cover of the other sites: H; site: the two atoms of one dimer; other atom's group: H; top layers: with its top layer of Ge)", "what_changes": "the reaction", "here": "PHC(CH₃)₃* → PH₂* + CH₂C(CH₃)₂(g), at the two atoms of one dimer (Ge–PHC(CH₃)₃ and Ge–H)"}, {"series": "β-hydride elimination, as the top layers change (reaction: PHC(CH₃)₃* → PH₂* + CH₂C(CH₃)₂(g); crystal: Si; face: (001)-2×1; cover of the other sites: H; site: the two atoms of one dimer; other atom's group: H)", "what_changes": "the top layers", "here": "with its top layer of Ge, at the two atoms of one dimer (Ge–PHC(CH₃)₃ and Ge–H)"}], "method": {"slab": "The slab has 7 atomic layers, and was built at the bulk's r²SCAN+rVV10 lattice constants. Its lowest two layers are held, as is the underside's ending of H. The top's reconstruction and cover were chosen, and weren't tested against others. For this record DFT relaxed all but the 64 held atoms of the slab's 174 (Ge₁₆Si₉₆PC₄H₅₇), in a periodic cell of 15.37 by 15.37 Å at 90° (2.36 nm²) that is 27.5 Å high.", "dft": "Plane-wave PAW DFT in our DFT code, with a cutoff of 510 eV (around which the plane waves fade out), the single k-point (0.25, 0.25), Gaussian smearing of 0.02 eV and a dipole correction. Each gas is one molecule in a box, at the same cutoff. Structures were converged on r²SCAN+rVV10's own forces, to 0.03 eV/Å unless a doubt says otherwise, by our optimiser, in which a learned potential only chooses the next point. Each energy is then a single point with a search for lower electronic states, magnetic ones included. The values in HSE06-D3(BJ), rev-vdW-DF2, RPBE and ωB97M-V are such single points on r²SCAN+rVV10's structures, and not those methods' own minima or saddles. RPBE has no dispersion term, so can put a state that dispersion binds, as it does a large adsorbed molecule, far too high.", "search": "Paths were searched with the potential PET-MAD (PET-MAD-S 1.6, learned from r²SCAN without spin), with D3(BJ) added. From 3 choices of reacting atoms it relaxed 111 poses with the bonds half made, tried to climb from 22 of them to saddles, and drove the bonds from 10 other starts, and found 3 paths, repeats included. 2 of the lowest paths were then tried in DFT. The record gives one that runs downhill from the gas if there is one, and otherwise the lowest, preferring those without side reactions. Each saddle has a negative curvature in DFT, and was followed down on both sides. A lower path, or another reaction altogether, may exist.", "clusters": "A value “on a cluster” is the slab's in ωB97M-V, plus the named method's less ωB97M-V's on C4H13GeP, which is cut from each structure around the reacting atoms, with H on its 3 cut bonds. A gas is its own cluster. Those runs are our DFT code's, all-electron and scalar-relativistic, with the functionals in x2c-TZVPPall with added diffuse functions, and with no counterpoise correction. CCSD(T) is on restricted Hartree–Fock orbitals, with a frozen core and frozen natural orbitals, in x2c-TZVPPall, and MP2 adds the step to x2c-QZVPPall with diffuse functions, without extrapolating. Whatever the cluster leaves out, such as most of a molecule's binding by dispersion, stays the hybrid's. As a test of the cut, the change from r²SCAN+rVV10 to ωB97M-V in the barrier differs by 0.11 eV between cluster and slab, or 4% of that value.", "zero_point_terms": "They are harmonic, from the vibrations of 16 atoms at and around the reacting bonds, with all the others held. Each is for r²SCAN+rVV10's own states, and needn't suit a method whose value is between others.", "warnings": "The optimiser's points go through the program's interface for dynamics, which can warn of a trajectory's energy whenever the search jumps to an unrelated structure. A real change of electronic state at a given structure shows against its single point, and is then listed as a doubt."}, "known_errors": ["Too few measurements were found to check this sort of step. Against 2 barriers to ethylene's leaving from ethyl groups on Si(001), with and without Ge, with zero-point terms added and the lowest of our mechanisms for each, r²SCAN+rVV10 was off by 0.06 eV on average (3% of their mean size), and too high in 1. On the same structures the error was 0.17 eV (9%) in HSE06-D3(BJ), 0.16 eV (8%) in rev-vdW-DF2, 0.59 eV (31%) in RPBE. Both references rest on desorption peaks with an assumed prefactor, and are uncertain by about 15%.", "In 94 random steps of this kind, a second search with two to four times the tries found a path more than 0.1 eV lower, or one with no barrier, in 6, where barriers averaged 1.0 eV. Six slower ones hadn't ended, and neither search can find a mechanism that wasn't among its routes.", "On our structures, mostly of non-metals, VASP's single points repeated 133 of r²SCAN+rVV10's barriers to 0.008 eV on average (1% of their mean size), and 159 reaction energies to 0.012 eV (1%). A finer k-mesh moved such values by under 0.01 eV on average (under 1%), and by 0.17 eV at most.", "Energies are electronic ones, extrapolated to no smearing, with no zero-point, thermal or entropy terms and no spin–orbit coupling. They hold for this slab and coverage, and the slab's size wasn't varied for this case."], "doubts": ["Some of these results are doubtful; see the notes after them."], "reacting_bonds": {"site_and_mechanism": "the group's β H atom goes to the P atom that bore the alkyl", "bonds_to_form": ["H164–P160"], "bonds_to_break": ["C162–H164", "P160–C161"], "bonds_free_to_break_or_stay": ["P160–C162"]}, "outcome": "One saddle was found on the path.", "values": [{"quantity": "barrier", "definition": "The energy of the saddle less that of the surface before the step.", "eV": {"r²SCAN+rVV10": 2.64, "CCSD(T) on a cluster": 3.08, "HSE06-D3(BJ)": 2.8, "rev-vdW-DF2": 2.4, "RPBE": 2.02, "ωB97M-V": 3.23}, "agreement": "The slab's 4 methods with dispersion span 0.83 eV, or 31% of r²SCAN+rVV10's value.", "zero_point_term_to_add_eV": {"r²SCAN+rVV10": -0.17}}, {"quantity": "reverse barrier", "definition": "The energy of the saddle less that of the path's end.", "eV": {"r²SCAN+rVV10": 1.69, "CCSD(T) on a cluster": 2.11, "HSE06-D3(BJ)": 1.81, "rev-vdW-DF2": 1.55, "RPBE": 1.74, "ωB97M-V": 2.26}, "agreement": "The slab's 4 methods with dispersion span 0.71 eV, or 42% of r²SCAN+rVV10's value.", "zero_point_term_to_add_eV": {"r²SCAN+rVV10": -0.02}}, {"quantity": "reaction energy", "definition": "The energy of the products apart less that of the surface before the step. It's negative where the step releases energy. The surface after was relaxed from this path's end, and may not be in its lowest form.", "eV": {"r²SCAN+rVV10": 1.16, "CCSD(T) on a cluster": 1.2, "HSE06-D3(BJ)": 1.23, "rev-vdW-DF2": 1.05, "RPBE": 0.18, "ωB97M-V": 1.2}, "agreement": "The slab's 4 methods with dispersion agree on the sign, and span 0.18 eV, or 16% of r²SCAN+rVV10's value. RPBE, without dispersion, has the same sign as r²SCAN+rVV10.", "zero_point_term_to_add_eV": {"r²SCAN+rVV10": -0.19}}, {"quantity": "reaction energy before anything leaves", "definition": "The energy of the path's end less that of the surface before the step.", "eV": {"r²SCAN+rVV10": 0.96, "CCSD(T) on a cluster": 0.97, "HSE06-D3(BJ)": 0.98, "rev-vdW-DF2": 0.85, "RPBE": 0.28, "ωB97M-V": 0.96}, "agreement": "The slab's 4 methods with dispersion agree on the sign, and span 0.13 eV, or 14% of r²SCAN+rVV10's value. RPBE, without dispersion, has the same sign as r²SCAN+rVV10.", "zero_point_term_to_add_eV": {"r²SCAN+rVV10": -0.16}}, {"quantity": "desorption energy of what leaves", "definition": "The energy of the products apart less that of the path's end. It includes the surface's relaxation afterwards, and no barrier to it was searched for.", "eV": {"r²SCAN+rVV10": 0.21, "CCSD(T) on a cluster": 0.23, "HSE06-D3(BJ)": 0.25, "rev-vdW-DF2": 0.2, "RPBE": -0.1, "ωB97M-V": 0.24}, "agreement": "The slab's 4 methods with dispersion agree on the sign, and span 0.05 eV, or 24% of r²SCAN+rVV10's value. RPBE, without dispersion, has the opposite sign to r²SCAN+rVV10.", "zero_point_term_to_add_eV": {"r²SCAN+rVV10": -0.03}}], "rate_constants": {"about": "log₁₀ of rates in s⁻¹ over one saddle at one site, by harmonic transition-state theory. Each takes its method's energies, and r²SCAN+rVV10's quantum vibrations of the atoms that the zero-point terms cover, with those under 50 cm⁻¹ raised to that. The spread is that of the methods with dispersion. It isn't the whole error, since tunnelling, other paths, anharmonic motion and the other atoms' entropy are left out. None is given where a barrier is too low for the theory, or from a molecule that the method binds by under 3kT. They haven't been checked against measurements, and aren't rates of growth or etching.", "tables": [{"of": "From the surface before the step over the saddle.", "rates": [{"celsius": 400, "log10_per_second": {"r²SCAN+rVV10": -4.6, "CCSD(T) on a cluster": -7.9, "HSE06-D3(BJ)": -5.7, "rev-vdW-DF2": -2.8, "RPBE": 0.1, "ωB97M-V": -9.0}, "spread_in_decades": 6.2}, {"celsius": 600, "log10_per_second": {"r²SCAN+rVV10": -0.2, "CCSD(T) on a cluster": -2.8, "HSE06-D3(BJ)": -1.1, "rev-vdW-DF2": 1.2, "RPBE": 3.4, "ωB97M-V": -3.6}, "spread_in_decades": 4.8}, {"celsius": 800, "log10_per_second": {"r²SCAN+rVV10": 2.5, "CCSD(T) on a cluster": 0.5, "HSE06-D3(BJ)": 1.8, "rev-vdW-DF2": 3.7, "RPBE": 5.5, "ωB97M-V": -0.2}, "spread_in_decades": 3.9}, {"celsius": 1000, "log10_per_second": {"r²SCAN+rVV10": 4.4, "CCSD(T) on a cluster": 2.7, "HSE06-D3(BJ)": 3.8, "rev-vdW-DF2": 5.4, "RPBE": 6.9, "ωB97M-V": 2.1}, "spread_in_decades": 3.3}]}, {"of": "Backwards from the path's end over the saddle. The molecule can desorb instead, so this doesn't rank gases by how readily they react.", "rates": [{"celsius": 400, "log10_per_second": {"r²SCAN+rVV10": -1.3, "CCSD(T) on a cluster": -4.5, "HSE06-D3(BJ)": -2.2, "rev-vdW-DF2": null, "RPBE": null, "ωB97M-V": -5.6}}]}]}, "states": {"about": "All of these are r²SCAN+rVV10's, unless a key names another method. An atom's number is its place in the cell, and a bonded neighbour is any atom within about 1.3 times the sum of the covalent radii, which at a saddle can be a mere contact. Energies count from the surface before the step, with any arriving gas far away. An imaginary wavenumber is from DFT's curvature along a direction that the optimiser's model gave, so its size is a lower limit. Stiff vibrations are the harmonic ones above 1300 cm⁻¹, of the atoms around the reacting bonds alone. Bader's charges are left out where their basins were doubtful, and on a slab with covalent bonds between like atoms, where their signs can mislead. Löwdin's are on another scale, and are too positive by the electrons that their orbitals miss, as their mean shows. A slab's gap and edges are those of the whole thin slab at its k-points, surface states and underside included, so they aren't the material's own. Those points omit Γ, so they can overstate even the slab's gap, and serve only to compare states. Where a molecule has no bound empty level, its LUMO is a state of its box. The dipole is the whole cell's, and is positive where its positive end is on top.", "in_order": [{"state": "the surface before the step", "is": "a minimum", "energy_eV": 0.0, "lengths_Å": {"H164–P160": 2.94, "C162–H164": 1.09, "P160–C161": 1.88, "P160–C162": 2.73}, "bonded_neighbours_Å": {"P160": "H174 1.42, C161 1.88, Ge11 2.33", "C161": "C170 1.52, C166 1.53, C162 1.53, P160 1.88", "C162": "H165 1.09, H164 1.09, H163 1.09, C161 1.53", "H164": "C162 1.09"}, "loewdin_charges_e": {"P160": 0.17, "C161": -0.04, "C162": -0.46, "H164": 0.19, "mean of all atoms": 0.04}, "gap_eV": {"r²SCAN+rVV10": 2.0, "HSE06-D3(BJ)": 2.46}, "band_edges_from_the_vacuum_eV": {"r²SCAN+rVV10": {"highest_filled": -5.18, "lowest_empty": -3.18}, "HSE06-D3(BJ)": {"highest_filled": -5.42, "lowest_empty": -2.95}}, "dipole_e_Å": 0.39}, {"state": "the path's start", "is": "a minimum", "energy_eV": 0.0, "lengths_Å": {"H164–P160": 2.88, "C162–H164": 1.09, "P160–C161": 1.88, "P160–C162": 2.73}}, {"state": "the saddle", "is": "a saddle", "energy_eV": 2.64, "lengths_Å": {"H164–P160": 1.52, "C162–H164": 1.74, "P160–C161": 2.06, "P160–C162": 2.48}, "angles_deg": {"C162–H164–P160": 99, "C161–P160–H164": 78, "C162–P160–H164": 44}, "imaginary_wavenumber_per_cm": 1048, "bonded_neighbours_Å": {"P160": "H174 1.41, H164 1.52, C161 2.06, Ge11 2.50", "C161": "C162 1.43, C166 1.52, C170 1.52, P160 2.06", "C162": "H163 1.08, H165 1.08, C161 1.43", "H164": "P160 1.52"}, "loewdin_charges_e": {"P160": 0.3, "C161": 0.04, "C162": -0.41, "H164": 0.1, "mean of all atoms": 0.04}, "gap_eV": {"r²SCAN+rVV10": 1.66, "HSE06-D3(BJ)": 2.07}, "dipole_e_Å": 0.69}, {"state": "the path's end", "is": "a minimum", "energy_eV": 0.96, "lengths_Å": {"H164–P160": 1.42, "C162–H164": 3.48, "P160–C161": 3.43, "P160–C162": 3.59}, "bonded_neighbours_Å": {"P160": "H164 1.42, H174 1.42, Ge11 2.33", "C161": "C162 1.33, C166 1.50, C170 1.50", "C162": "H165 1.08, H163 1.08, C161 1.33", "H164": "P160 1.42"}, "loewdin_charges_e": {"P160": 0.03, "C161": 0.11, "C162": -0.36, "H164": 0.04, "mean of all atoms": 0.04}, "gap_eV": {"r²SCAN+rVV10": 2.0, "HSE06-D3(BJ)": 2.47}, "dipole_e_Å": 0.27}, {"state": "the surface after the step", "is": "a minimum", "lengths_Å": {"H164–P160": 1.42}, "stiff_vibrations_per_cm": [2371, 2380], "bonded_neighbours_Å": {"P160": "H164 1.42, H174 1.42, Ge11 2.33", "H164": "P160 1.42"}, "loewdin_charges_e": {"P160": 0.01, "H164": 0.04, "mean of all atoms": 0.04}, "gap_eV": {"r²SCAN+rVV10": 2.0, "HSE06-D3(BJ)": 2.46}, "band_edges_from_the_vacuum_eV": {"r²SCAN+rVV10": {"highest_filled": -5.28, "lowest_empty": -3.28}, "HSE06-D3(BJ)": {"highest_filled": -5.52, "lowest_empty": -3.05}}, "dipole_e_Å": 0.26}, {"state": "the leaving gas", "is": "a molecule of C₄H₈", "bonded_neighbours_Å": {"C161": "C162 1.33, C166 1.50, C170 1.50", "C162": "H163 1.08, H165 1.08, C161 1.33"}, "loewdin_charges_e": {"C161": 0.1, "C162": -0.36, "mean of all atoms": 0.04}, "homo_lumo_gap_eV": {"r²SCAN+rVV10": 5.79, "HSE06-D3(BJ)": 6.18}}]}, "structures": {"about": "Positions in Å of the reacting groups and the atoms that hold them, with the vacuum along +z. The slab is periodic in its plane, so two bonded atoms may be printed a cell apart. The minima and saddles are r²SCAN+rVV10's.", "the path's start": "Ge11 8.42 7.70 15.09; P160 8.34 7.96 17.40; C161 6.58 7.72 17.99; C162 6.66 7.63 19.52; H163 7.24 6.76 19.84; H164 7.13 8.52 19.95; H165 5.66 7.54 19.94; C166 5.80 8.97 17.60; H167 4.78 8.93 18.00; H168 6.28 9.87 17.98; H169 5.72 9.07 16.51; C170 5.93 6.45 17.45; H171 4.91 6.34 17.85; H172 5.85 6.47 16.35; H173 6.50 5.57 17.73; H174 8.82 6.65 17.65", "the saddle": "Ge11 8.33 7.69 15.11; P160 7.80 8.03 17.53; C161 6.32 8.00 18.97; C162 7.35 8.11 19.96; H163 7.75 7.22 20.43; H164 8.55 8.49 18.77; H165 7.50 9.06 20.46; C166 5.46 9.22 18.75; H167 4.75 9.31 19.58; H168 6.06 10.14 18.72; H169 4.89 9.16 17.82; C170 5.56 6.69 18.87; H171 4.77 6.68 19.62; H172 5.10 6.56 17.89; H173 6.21 5.83 19.06; H174 8.17 6.70 17.82", "the path's end": "Ge11 8.36 7.68 15.04; P160 7.22 7.70 17.07; C161 5.28 7.66 19.90; C162 6.43 7.70 20.57; H163 6.94 6.79 20.87; H164 8.00 8.74 17.65; H165 6.89 8.64 20.85; C166 4.57 8.91 19.46; H167 3.56 8.94 19.88; H168 5.10 9.81 19.77; H169 4.46 8.92 18.38; C170 4.63 6.38 19.50; H171 3.60 6.33 19.88; H172 4.56 6.31 18.41; H173 5.18 5.51 19.87; H174 7.98 6.66 17.67"}, "notes_on_the_results": {"doubts": ["Another proposed path, which might be lower, came to nothing in DFT. It reacted in another way first."]}, "run_times": ["relaxations with the learned potential PET-MAD and D3(BJ) (174 atoms): 93 s on 8 vCPUs (AMD EPYC).", "search for the step's paths with the learned potential PET-MAD and D3(BJ) (174 atoms): 5,130 s on 16 vCPUs (AMD EPYC).", "r²SCAN+rVV10 relaxation in our DFT code, with the learned potential PET-MAD choosing the steps, 2 runs (162 to 174 atoms): 129 to 204 s each on 16 vCPUs (Intel Xeon).", "r²SCAN+rVV10 single point in our DFT code, with a search for lower electronic states, 5 runs (162 to 174 atoms): 199 to 394 s each on 16 vCPUs (AMD EPYC, Intel Xeon).", "r²SCAN+rVV10 search for saddles and their ends in our DFT code, with the learned potential PET-MAD choosing the steps (174 atoms): 4,303 s on 16 vCPUs (AMD EPYC).", "r²SCAN+rVV10 relaxation of a molecule in our DFT code, with the learned potential PET-MAD choosing the steps (12 atoms): 27 s on 8 vCPUs (Intel Xeon).", "r²SCAN+rVV10 single point of a molecule in our DFT code, with a search for lower electronic states (12 atoms): 58 s on 8 vCPUs (Intel Xeon).", "rev-vdW-DF2 single point of a molecule in our DFT code, with a search for lower electronic states (12 atoms): 22 s on 8 vCPUs (AMD EPYC).", "RPBE single point of a molecule in our DFT code, with a search for lower electronic states (12 atoms): 12 s on 8 vCPUs (AMD EPYC).", "HSE06-D3(BJ) single point of a molecule in our DFT code, with a search for lower electronic states (12 atoms): 42 s on 8 vCPUs (Intel Xeon).", "ωB97M-V single point of a molecule in our DFT code, with a search for lower electronic states (12 atoms): 83 s on 8 vCPUs (AMD EPYC).", "rev-vdW-DF2 single point in our DFT code, with a search for lower electronic states (174 atoms): 167 s on 16 vCPUs (Intel Xeon).", "RPBE single point in our DFT code, with a search for lower electronic states (174 atoms): 131 s on 16 vCPUs (AMD EPYC).", "HSE06-D3(BJ) single point in our DFT code, with a search for lower electronic states (174 atoms): 30 s on one H200.", "ωB97M-V single point in our DFT code, with a search for lower electronic states (174 atoms): 100 s on one H200.", "rev-vdW-DF2 single points on 3 structures in our DFT code, with a search for lower electronic states (174 atoms): 360 s on 16 vCPUs (AMD EPYC).", "RPBE single points on 3 structures in our DFT code, with a search for lower electronic states (174 atoms): 301 s on 16 vCPUs (Intel Xeon).", "HSE06-D3(BJ) single points on 3 structures in our DFT code, with a search for lower electronic states (174 atoms): 99 s on one H200.", "ωB97M-V single points on 3 structures in our DFT code, with a search for lower electronic states (174 atoms): 261 s on one H200.", "r²SCAN+rVV10 force constants by finite differences in our DFT code, 4 runs (162 to 174 atoms): 570 to 2,827 s each on 16 vCPUs (AMD EPYC).", "r²SCAN+rVV10 force constants by finite differences in our DFT code (12 atoms): 253 s on 8 vCPUs (AMD EPYC).", "single points of a molecule or a capped cluster in HSE06-D3(BJ), ωB97M-V, r²SCAN+rVV10, in a triple-zeta basis, in our DFT code, 5 runs (7 to 19 atoms): 7 to 15 s each on 8 vCPUs (AMD EPYC).", "CCSD(T) of a molecule or a capped cluster in a triple-zeta basis, with MP2 in a quadruple-zeta one, in our DFT code, 3 runs (19 atoms): 76 to 99 s each on 16 vCPUs (AMD EPYC).", "CCSD(T) of a molecule or a capped cluster in a triple-zeta basis, with MP2 in a quadruple-zeta one, in our DFT code, 2 runs (7 to 12 atoms): 13 to 29 s each on 8 vCPUs (AMD EPYC)."]}